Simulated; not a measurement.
{"formula": "MoI2", "space_group": "Cmce", "property": "relaxed structure and ground state", "method": {"name": "RPBE", "program": "dft", "in_general": "The crystal is relaxed with density functional theory in a plane-wave PAW code, using RPBE, a GGA functional, with spin. DFT starts from a learned potential's guess (PET-MAD or PET-OMat) where that lies near the starting structure, and from the starting structure too where the guess goes far. A few collinear magnetic orders are tried wherever a moment survives, and the relaxation keeps the starting symmetry unless such an order lowers it. All this is at 0 K, for perfectly ordered crystals, without zero-point energy, spin–orbit coupling, a Hubbard U or long-range dispersion forces.", "caveats": ["Spin–orbit coupling, which is left out, may narrow this gap. In our tests on 207 iodides, pooled over methods from PBE and r²SCAN to hybrids and G₀W₀, it took 0.2 eV off the gap in the median, and up to 0.5."]}, "caution": "Some of these results are doubtful; see the notes after them.", "values": {"volume_Å3_per_atom": 46.66, "density_g_per_cm3": 4.15, "formation_energy_eV_per_atom": -0.383, "band_gap_eV": 1.59, "least_direct_gap_eV": 1.59, "magnetic_order": "none"}, "structure": {"cell": {"a": 19.209, "b": 13.226, "c": 13.225}, "sites": [["Mo", "8d", 0.0993, 0, 0], ["Mo", "8f", 0, 0.0715, 0.1247], ["Mo", "8f", 0, 0.1247, 0.9286], ["I", "8d", 0.2482, 0, 0], ["I", "8f", 0, 0.1696, 0.3304], ["I", "16g", 0.1031, 0.0562, 0.7947], ["I", "16g", 0.1032, 0.2052, 0.0562]], "relaxed_in": "RPBE", "starting_structure": "a measured one from the Crystallography Open Database", "before_relaxation": {"space_group": "Cmce", "cell": {"a": 15.803, "b": 12.562, "c": 12.562}, "sites": [["Mo", "8d", 0.1193, 0, 0], ["Mo", "8f", 0, 0.0654, 0.1356], ["Mo", "8f", 0, 0.1357, 0.9347], ["I", "8d", 0.2968, 0, 0], ["I", "8f", 0, 0.1505, 0.3492], ["I", "16g", 0.1233, 0.0736, 0.7915], ["I", "16g", 0.1237, 0.2086, 0.0733]]}}, "measured": ["Measured at an unlisted temperature: a = 15.803 Å, b = 12.562 Å and c = 12.562 Å (Zhurnal Neorganicheskoi Khimii 26, 1964, 1981; COD 1529547). The relaxed volume is 34.7% larger. In the measured cell, the relaxed fractional coordinates put the farthest atom 0.77 Å from its measured place. One Mo atom's 5 nearest I in the measured crystal lie at a mean of 2.79 Å, and in the relaxed one the same atoms lie at a mean of 2.85 Å. Either the calculation or the measurement may be at fault, since published coordinates are often much less sure than the cell."], "notes_on_the_results": {"notes": ["Relaxed MoI₂: space group Cmce, 36 atoms in the primitive cell, 46.66 Å³ per atom, 4.15 g/cm³", "Neighbours: Mo1, Mo2 and Mo3 have 4 Mo at 2.69 Å and 5 I at 2.81 to 3.01 Å. I1 has 1 Mo at 2.86 Å. I2 has 2 Mo at 3.01 Å (141° apart). I3 and I4 have 3 Mo at 2.81 to 2.82 Å.", "The strongest bonds, judged by their lengths, form layers, and the shortest contact between those is I–I at 4.89 Å.", "DFT ends in this structure both from the starting structure and from a learned potential's guess.", "Formation energy: −0.383 eV per atom, from bcc Mo (space group Im-3m) and solid I₂ (space group Cmce).", "Magnetism: no moments survive from a start with parallel spins.", "Band gap (RPBE): 1.59 eV, direct, at Γ. Spin–orbit coupling, which is left out, may narrow this gap. In our tests on 207 iodides, pooled over methods from PBE and r²SCAN to hybrids and G₀W₀, it took 0.2 eV off the gap in the median, and up to 0.5."], "on_the_method": {"caveats": ["Its layers, chains or molecules are all but unbound in this functional, so its volume probably depends on where the relaxation stopped."]}}, "run_times": {"this_calculation": ["The learned potential PET-MAD, first guess at the structure, which DFT may not use (36 atoms): 13 s on 4 vCPUs (Intel Xeon).", "RPBE single point, 2 runs (36 atoms, 8 k-points, spin-polarised): 33 to 39 s each on 4 vCPUs (AMD EPYC).", "RPBE relaxation, 5 runs (36 atoms): from 17 s (8 k-points, 2 steps) to 54 s (8 k-points, 9 steps) on 16 vCPUs, summing to 2.3 min.", "RPBE single point with band energies, 2 runs (36 atoms, 8 k-points): 20 s (bands at 16 k-points) and 52 s (bands at 26 k-points) on 16 vCPUs.", "Together these used 61 vCPU-minutes."]}}